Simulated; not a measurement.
{"formula": "LiHoSe2", "space_group": "R-3m", "property": "large polarons", "method": {"name": "r²SCAN, by Fröhlich's model and Feynman's solution of it, from the band masses, the Born charges and the vibrations at Γ", "program": "our DFT code", "known_error": "In our tests on six simple semiconductors and halides, the electrons' coupling lay within 20% of the value that follows from measurements in five (listed by Devreese, arXiv:cond-mat/0004497) and was half of it in CuCl (whose measured phonon we took from memory), and holes, edges of d or f bands and compounds of Pb, Bi or Po weren't tested; none of those tests used our PAW files with 4f in the core."}, "notes": ["Spin–orbit coupling is left out. Where an edge is made of the levels of Se, other than s levels, it can change that carrier's mass severalfold, and the other values change with the mass.", "With 4f held in the core, the band edges are those of the other electrons, and the real crystal may have a 4f level between them.", "Masses are in electron masses, at the polar phonons' energy from each band edge, and α is the Fröhlich coupling. The model leaves out short-range forces, which can trap a carrier whatever its α.", "Here k is in the reciprocal vectors of the cell that is given.", "The remaining notes are on the crystal's structure and ground state.", "Ho is calculated as trivalent, with its 4f electrons held in the core, so their moment and levels are left out. Its PAW file is pslibrary's, regenerated with an added f projector that was set by agreement with VASP.", "The gap in r²SCAN is typically 20 to 30% too narrow, by our tests."], "caution": "The crystal's structure or ground state is in some doubt; see the notes after the results.", "structure": {"cell": {"a": 4.036, "c": 19.444}, "sites": [["Li", "3a", 0, 0, 0], ["Ho", "3b", 0, 0, 0.5], ["Se", "6c", 0, 0, 0.2501]], "relaxed_in": "r²SCAN", "starting_structure": "a calculated one from the Materials Project"}, "values": {"electron_frohlich_coupling": 1.61, "electron_polaron_binding_meV": 54, "electron_polaron_mass_m_e": 0.61, "hole_frohlich_coupling": 2.3, "hole_polaron_binding_meV": 76, "hole_polaron_mass_m_e": 1.5, "mean_longitudinal_polar_phonon_meV": 32}, "ground_state": {"method": "r²SCAN", "program": "our DFT code", "energy_above_hull_meV_per_atom": 0, "magnetic_order_without_4f_moments": "none"}, "notes_on_the_results": {"notes": ["ε∞ is 6.06 and ε₀ is 18.9, and 1/ε∞ − 1/ε₀, as a mean over directions, is 0.113. The longitudinal polar modes that screen most lie between 27 and 38 meV.", "Electrons, at the zone-boundary point k = (0, 0.5, 1): the conductivity mass is 0.43, and α uses ⟨√m⟩² = 0.49. Summed over the polar modes, α is 1.61, and with a mean phonon of 32 meV the length √(ħ/2mω) is 15.5 Å. The polaron is bound by 53.6 meV, and its mass is 0.61. With the band's anisotropy, the coupling is taken to add to the polaron's mass as α = 1.87 would in a round band. By direction and band, the masses run from about 0.27 to 1.7 or more, so one mass stands for them only roughly.", "Holes, at a point near k = (0.04, 0.04, 0): the conductivity mass is 0.75, and α uses ⟨√m⟩² = 1.0. Summed over the polar modes, α is 2.30, and with a mean phonon of 32 meV the length √(ħ/2mω) is 10.8 Å. The polaron is bound by 76.1 meV, and its mass is 1.5. With the band's anisotropy, the coupling is taken to add to the polaron's mass as α = 3.28 would in a round band. By direction and band, the masses run from about 0.31 to 3.5 or more, so one mass stands for them only roughly.", "The remaining notes are on the crystal's structure and ground state.", "Learned potentials relaxed some other structures of this formula and put them higher, and DFT didn't calculate them, so one may still be lower."]}, "run_times": {"this_property": ["Our DFT code, r²SCAN DFPT Γ-point phonons, permittivity and Born charges with their ground state (4 atoms, 108 k-points, 864-point k-mesh for the field's response in a reduced basis, 1,176-point k-mesh for the sum of the electric susceptibility): 4.2 min on 4 vCPUs (AMD EPYC).", "Our DFT code, r²SCAN single point with band energies, 3 runs (4 atoms, 108 k-points): from 6 s (bands at 1 k-point) to 14 s (bands at 393 k-points) on 4 vCPUs (AMD EPYC), summing to 30 s.", "Together these used 19 vCPU-minutes."]}}